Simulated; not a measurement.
{"formula": "BeC4O4·4H2O", "space_group": "Cmcm", "property": "refractive index and optical absorption", "method": {"name": "r²SCAN+rVV10 by independent particles, moved to HSE06's gap, without excitons, local fields, phonons or spin–orbit coupling", "program": "dft", "known_error": "In our tests on three crystals of molecules or rare-gas atoms the refractive index was 6 to 9% too high, partly because their relaxed cells are denser than the measured ones."}, "notes": ["Local fields, which are strong in a molecule or a molecular ion, would lower the index most along its bonds, and can halve the birefringence, though they hardly changed a carbonate's.", "The onsets rest on HSE06's gap, which is too narrow in such crystals, and leave out excitons, which lower a real edge and so take back much of that error, or reverse it. In our two tests, that gap lay 0.3 and 0.4 eV above the measured edge of absorption.", "Coordinates of k are in the reciprocal axes of the conventional cell.", "The remaining notes are on the crystal's structure and ground state.", "In a crystal of molecules, the gap in r²SCAN+rVV10 was typically 35 to 45% narrower than by G₀W₀ in our tests."], "values": {"refractive_index_at_long_wavelengths": 1.57, "electronic_permittivity": 2.47, "refractive_index_at_589_nm": 1.59, "refractive_index_at_589_nm_by_polarisation": {"along a": 1.76, "along b": 1.43, "along c": 1.57}, "birefringence_at_long_wavelengths": 0.301, "birefringence_at_589_nm": 0.329, "abbe_number": 35, "onset_of_direct_absorption_at_1_per_μm_eV": 4.78, "onset_above_band_gap_eV": 0.16, "onset_of_direct_absorption_at_10_per_μm_eV": 5.53, "direct_absorption_at_589_nm_per_μm": 0, "efficiency_of_an_ideal_solar_cell_0.5_μm_thick_by_direct_absorption_percent": 0.0}, "structure": {"cell": {"a": 10.047, "b": 6.48, "c": 12.57}, "sites": [["Be", "4c", 0, 0.1697, 0.25], ["H", "16h", 0.0829, -0.0158, 0.1083], ["H", "16h", 0.1817, 0.35, 0.1849], ["C", "8e", 0.2951, 0, 0], ["C", "8e", 0.4399, 0, 0], ["O", "8f", 0, 0.0405, 0.1399], ["O", "8g", 0.138, 0.2953, 0.25], ["O", "16h", 0.2374, 0.0724, 0.5806]], "relaxed_in": "r²SCAN+rVV10", "starting_structure": "a calculated one from the Materials Cloud three-dimensional crystals database, as copied in the data set Massive Atomic Diversity"}, "ground_state": {"method": "r²SCAN+rVV10", "program": "dft", "energy_above_hull_meV_per_atom": 150, "magnetic_order": "none"}, "notes_on_the_results": {"notes": ["Every transition is moved up by 1.17 eV, which makes the least direct gap 4.67 eV, as in HSE06. The band gap in HSE06 is 4.61 eV, and without phonons nothing is absorbed between the two.", "The transition across r²SCAN+rVV10's least direct gap, at the zone-boundary point k = (1, 0, 0), is weak: its Kane energy 2|p|²/m is 0.09 eV, as a mean over polarisations (0.26 along a, 0.00 along b and 0.00 along c). That is summed over the 2 transitions within about 0.03 eV of the lowest. The first transition at that point whose mean Kane energy is 1 eV or more lies 0.88 eV higher.", "Some polarisation reaches 1 per μm at 4.70 eV, and at 5.52 eV all of them do, a spread of 0.81 eV. By axis, it is first reached at 4.70 eV along a, 5.52 eV along b and 5.49 eV along c. In between, the strongest absorption falls back to 0.95 per μm, at 4.94 eV.", "Up to 12 eV, the mean ε₂, smoothed by 0.1 eV, has peaks of 3.5 at 6.1 eV, 4.0 at 7.9 eV and 1.9 at 9.0 eV."]}, "run_times": {"this_property": ["HSE06 single point with band energies (42 atoms, 16 k-points, bands at 3 k-points): 19 s on 16 vCPUs (AMD EPYC).", "r²SCAN+rVV10 single point with independent-particle optics (42 atoms, 48 k-points, 24-point k-mesh for the optics, 175 bands, k·p interpolation between the k-points): 27 s on 16 vCPUs (AMD EPYC).", "r²SCAN+rVV10 single point with independent-particle optics (42 atoms, 48 k-points, 1 k-point for the optics, 59 empty bands): 17 s on 16 vCPUs (AMD EPYC).", "Together these used 17 vCPU-minutes."]}}